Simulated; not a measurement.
{"formula": "Ba2ScO3F", "space_group": "I4mm", "property": "point defect", "of": {"defect": "K on Ba's site", "site": ["Ba", "2a", 0, 0, 0]}, "method": {"name": "HSE06 supercell at one k-point, with the atoms held where r²SCAN left them after a search in PBEsol, and corrected for its size", "program": "VASP 6.6.1, with our DFT code for the band gap and the permittivities, and pydefect 0.10.1 for the correction", "known_error": "Only two deep acceptors' levels were checked, which were 0.06 and 0.13 eV deeper than measured; it binds localised holes less deeply than our study in r²SCAN, by up to 2 eV in the widest gaps."}, "notes": ["Charges from +1 to −1 were calculated, in a supercell of 63 atoms whose images lie 11.1 Å apart. There, at one mean-value k-point, away from Γ, VASP relaxed nine defect structures with PBEsol, and then, with r²SCAN, the best at each charge that the defect held. A relaxation stops, often at its first step in the second functional, once it is predicted to gain under 4 meV more in the first or 8 meV in the second, and that gain is counted. One that runs out of steps may have up to 50 meV left. The size correction (after Kumagai and Oba) uses a static permittivity of 12 to 21 by axis. Of two sites it is on the one that is lowest at a charge of −1, by 0.06 eV in PBEsol. Its other charges were started only there, and on another site its levels may differ.", "Only the nearest neighbours are listed, so longer bonds may be left out.", "The remaining notes are on the crystal's structure and ground state.", "The gap in r²SCAN is typically 20 to 30% too narrow, by our tests."], "caution": "Some of these results are doubtful; see the notes after them.", "structure": {"cell": {"a": 4.148, "c": 13.523}, "sites": [["Ba", "2a", 0, 0, 0], ["Ba", "2a", 0, 0, 0.275], ["Sc", "2a", 0, 0, 0.6258], ["O", "2a", 0, 0, 0.4764], ["O", "4b", 0, 0.5, 0.1447], ["F", "2a", 0, 0, 0.8036]], "relaxed_in": "r²SCAN", "starting_structure": "a calculated one from the Materials Project"}, "values": {"host_band_gap_eV": 5.04, "stable_charges": [0, -1], "further_charges_may_be_stable": true, "transition_levels": [{"charges": "0/-1", "above_valence_band_eV": null, "below_conduction_band_eV": null}]}, "ground_state": {"method": "r²SCAN", "program": "our DFT code", "energy_above_hull_meV_per_atom": 0, "magnetic_order": "none"}, "notes_on_the_results": {"notes": ["VASP then ran HSE06 on two of the defect's structures and on the perfect cell, with the atoms held. Those are the states that were stable in r²SCAN or might become so, and the hybrid hasn't tested any other charge. The valence-band top is the perfect cell's highest level, moved by r²SCAN's step from its k-point to the true top, and the gap of 5.0 eV is HSE06's by our DFT code.", "As the Fermi level rises through the gap, the defect's charge goes from 0 to −1. (0/−1) isn't settled: at a charge of 0, the study in r²SCAN, with self-interaction taken out, traps its hole, and the hybrid binds it less than that study does, and by under 0.6 eV if at all, on a structure from that study. It isn't known whether the defect can turn positive.", "Counting from the valence-band top, the study from r²SCAN's energies, in the same gap, has (0/−1) at 0.67 eV. That study's energy at a charge of 0 isn't plain r²SCAN's, whose self-interaction tends to spread a carrier. The trapped hole's energy is taken from its orbital, as calculated in the same structure without that carrier.", "At a charge of −1, it has 1 F at 2.63 Å and 8 O at 2.91 to 3.08 Å, where Ba had 1 F at 2.66 Å and 8 O at 2.85 to 2.95 Å.", "With self-interaction taken out, the study in r²SCAN traps a hole 0.67 eV from the valence-band top, at a charge of 0. Methods can differ by half an eV or more on such a carrier, even on one structure.", "These further numbers aren't settled. A state at a charge of 0 isn't counted, since a carrier is bound less than in r²SCAN with its self-interaction taken out. If it is counted, then by HSE06's own states, at 0 and −1, (0/−1) lies 0.34 eV above the valence-band top.", "No starting structure put a second hole into the first one's distortion, so a state with two may lie lower than any here, which would deepen its level or add one.", "HSE06 often makes so wide a gap too narrow, by a few tenths of an eV or, in the widest, by over 2 eV, so levels may lie further from one edge or both than is given, and one just inside the true gap may be missed.", "Another form of this crystal is 4 meV per atom lower, so this one may be unstable to a distortion that this supercell can't hold."]}, "run_times": {"this_property": ["Our DFT code, r²SCAN single point (7 atoms, 72 k-points): 5 s on 4 vCPUs (Intel Xeon).", "Our DFT code, HSE06 single point with band energies (7 atoms, 75 k-points, bands at 2 k-points): 17 s on 16 vCPUs (Intel Xeon).", "Our DFT code, r²SCAN single point with band energies (7 atoms, 147 k-points, bands at 4 k-points): 5 s on 4 vCPUs (Intel Xeon).", "Our DFT code, r²SCAN DFPT Γ-point phonons, permittivity and Born charges with their ground state (7 atoms, 72 k-points, further k-points of its own for the field's response): 31 s on 4 vCPUs (AMD EPYC).", "pydefect, finite-size charge corrections, 19 runs: 2 to 3 s each on 4 vCPUs, summing to 43 s.", "Its runs, timed or not, include those on the perfect crystal, and the semilocal search for the defect's structures."]}}